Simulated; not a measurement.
{"formula": "Nd3GaO6", "space_group": "Cmc2_1", "property": "Raman spectrum", "method": {"name": "harmonic modes at Γ, from force constants, Born charges and Raman tensors by perturbation theory in r²SCAN, with Placzek's formula for a powder's areas at 532 nm and 300 K, off resonance", "program": "Our DFT code, with our own scripts for the modes, their symmetries and their areas", "known_error": "In our tests on 40 insulators, half of 110 measured Raman lines were met within 1.4%, and nine in ten within 7%; the line of largest area was the one that is measured strongest in 8 of 10 crystals (whose spectra we took from memory), and no efficiency was set against a measured one."}, "notes": ["Strongest means of largest area. Widths aren't calculated, and a narrow line may stand taller.", "Only a few kinds of bond are examined in naming a mode's motion, so it may also stretch others.", "Our tests of these vibrations against measurement had no crystal with a partly filled 4f shell in the core.", "The remaining notes are on the crystal's structure and ground state.", "Nd is calculated as trivalent, with its 4f electrons held in the core, so their moment and levels are left out. Its PAW file is pslibrary's, regenerated with an added f projector that was set by agreement with VASP.", "The gap in r²SCAN is usually too narrow, but the 4f levels that are left out, above all Pr's and Tb's, can really lie inside a wide gap, and make the real one narrower still."], "caution": "Some of these results are doubtful; see the notes after them.", "structure": {"cell": {"a": 9.224, "b": 11.56, "c": 5.605}, "sites": [["Nd", "4a", 0, 0.1041, 0], ["Nd", "8b", 0.1927, 0.3938, 0.0438], ["Ga", "4a", 0, 0.3081, 0.5778], ["O", "4a", 0, 0.285, 0.2524], ["O", "4a", 0, 0.4577, 0.7074], ["O", "8b", 0.1537, 0.2398, 0.7441], ["O", "8b", 0.1594, 0.0131, 0.2738]], "relaxed_in": "r²SCAN", "starting_structure": "a measured one from the Crystallography Open Database"}, "values": {"lines_allowed_by_symmetry": 57, "strongest_line_cm-1": 533, "strongest_line_percent_of_area": 11, "strongest_line_efficiency_1e-9_per_cm_per_sr": 43, "total_efficiency_1e-9_per_cm_per_sr": 380, "lines": [{"frequency_cm-1": 70, "symmetry": "A2", "area_percent_of_strongest": 2, "kinetic_energy_and_motion": "Nd 80%"}, {"frequency_cm-1": 99, "symmetry": "B1", "area_percent_of_strongest": 6, "kinetic_energy_and_motion": "Nd 94%"}, {"frequency_cm-1": 108, "symmetry": "B1", "area_percent_of_strongest": "<1", "kinetic_energy_and_motion": "Nd 92%"}, {"frequency_cm-1": 112, "symmetry": "B2", "area_percent_of_strongest": 13, "kinetic_energy_and_motion": "Nd 93%"}, {"frequency_cm-1": 113, "symmetry": "A1", "area_percent_of_strongest": 14, "kinetic_energy_and_motion": "Nd 90%"}, {"frequency_cm-1": 116, "symmetry": "A2", "area_percent_of_strongest": "<1", "kinetic_energy_and_motion": "Nd 95%"}, {"frequency_cm-1": 125, "symmetry": "A1", "area_percent_of_strongest": 23, "kinetic_energy_and_motion": "Nd 53%, Ga 38%"}, {"frequency_cm-1": 131, "symmetry": "A1", "area_percent_of_strongest": 1, "kinetic_energy_and_motion": "Nd 96%"}, {"frequency_cm-1": 134, "symmetry": "B2", "area_percent_of_strongest": "<1", "kinetic_energy_and_motion": "Nd 93%"}, {"frequency_cm-1": 136, "symmetry": "A2", "area_percent_of_strongest": "<1", "kinetic_energy_and_motion": "Nd 88%"}, {"frequency_cm-1": 145, "symmetry": "A2", "area_percent_of_strongest": 7, "kinetic_energy_and_motion": "Nd 69%, Ga 21%"}, {"frequency_cm-1": 154, "symmetry": "B1", "area_percent_of_strongest": 7, "kinetic_energy_and_motion": "Ga 41%, Nd 36%, O 23%; shifts GaO₄ groups"}, {"frequency_cm-1": 160, "symmetry": "B2", "area_percent_of_strongest": 3, "kinetic_energy_and_motion": "Nd 45%, Ga 40%"}, {"frequency_cm-1": 170, "symmetry": "A1", "area_percent_of_strongest": 25, "kinetic_energy_and_motion": "O 53%, Ga 27%, Nd 20%; shifts GaO₄ groups"}, {"frequency_cm-1": 171, "symmetry": "A2", "area_percent_of_strongest": "<1", "kinetic_energy_and_motion": "Nd 48%, Ga 32%, O 20%"}, {"frequency_cm-1": 178, "symmetry": "B2", "area_percent_of_strongest": 8, "kinetic_energy_and_motion": "Ga 50%, Nd 32%, O 19%; shifts GaO₄ groups"}, {"frequency_cm-1": 189, "symmetry": "B2", "area_percent_of_strongest": 3, "kinetic_energy_and_motion": "Nd 91%"}, {"frequency_cm-1": 190, "symmetry": "A1", "area_percent_of_strongest": 14, "kinetic_energy_and_motion": "Nd 52%, Ga 29%, O 19%"}, {"frequency_cm-1": 216, "symmetry": "B1", "area_percent_of_strongest": "<1", "kinetic_energy_and_motion": "Nd 68%, O 23%"}, {"frequency_cm-1": 224, "symmetry": "A2", "area_percent_of_strongest": 46, "kinetic_energy_and_motion": "O 95%; turns GaO₄ groups"}, {"frequency_cm-1": 226, "symmetry": "A1", "area_percent_of_strongest": 19, "kinetic_energy_and_motion": "Nd 65%, O 27%"}, {"frequency_cm-1": 233, "symmetry": "B1", "area_percent_of_strongest": 2, "kinetic_energy_and_motion": "O 80%, Nd 20%; turns GaO₄ groups"}, {"frequency_cm-1": 233, "symmetry": "B2", "area_percent_of_strongest": "<1", "kinetic_energy_and_motion": "Nd 55%, Ga 25%, O 20%"}, {"frequency_cm-1": 237, "symmetry": "A1", "area_percent_of_strongest": 13, "kinetic_energy_and_motion": "O 49%, Nd 31%, Ga 20%"}, {"frequency_cm-1": 274, "symmetry": "A2", "area_percent_of_strongest": "<1", "kinetic_energy_and_motion": "O 89%; turns GaO₄ groups"}, {"frequency_cm-1": 298, "symmetry": "B1", "area_percent_of_strongest": 2, "kinetic_energy_and_motion": "O 86%; stretches Nd–O"}, {"frequency_cm-1": 300, "symmetry": "A1", "area_percent_of_strongest": 4, "kinetic_energy_and_motion": "O 88%; stretches Nd–O"}, {"frequency_cm-1": 307, "symmetry": "B2", "area_percent_of_strongest": 7, "kinetic_energy_and_motion": "O 81%; bends GaO₄ groups"}, {"frequency_cm-1": 312, "symmetry": "B2", "area_percent_of_strongest": "<1", "kinetic_energy_and_motion": "O 97%; turns GaO₄ groups"}, {"frequency_cm-1": 319, "symmetry": "B1", "area_percent_of_strongest": 30, "kinetic_energy_and_motion": "O 90%; stretches Nd–O"}, {"frequency_cm-1": 326, "symmetry": "B2", "area_percent_of_strongest": 39, "kinetic_energy_and_motion": "O 93%; bends GaO₄ groups"}, {"frequency_cm-1": 330, "symmetry": "A1", "area_percent_of_strongest": 37, "kinetic_energy_and_motion": "O 88%; bends GaO₄ groups"}, {"frequency_cm-1": 333, "symmetry": "B1", "area_percent_of_strongest": 23, "kinetic_energy_and_motion": "O 97%; stretches Nd–O"}, {"frequency_cm-1": 333, "symmetry": "A1", "area_percent_of_strongest": 28, "kinetic_energy_and_motion": "O 94%; stretches Nd–O"}, {"frequency_cm-1": 335, "symmetry": "A2", "area_percent_of_strongest": "<1", "kinetic_energy_and_motion": "O 95%; bends GaO₄ groups"}, {"frequency_cm-1": 341, "symmetry": "B1", "area_percent_of_strongest": 42, "kinetic_energy_and_motion": "O 96%; stretches Nd–O"}, {"frequency_cm-1": 354, "symmetry": "A2", "area_percent_of_strongest": 7, "kinetic_energy_and_motion": "O 94%; stretches Nd–O"}, {"frequency_cm-1": 369, "symmetry": "A2", "area_percent_of_strongest": 25, "kinetic_energy_and_motion": "O 96%; stretches Nd–O"}, {"frequency_cm-1": 386, "symmetry": "A1", "area_percent_of_strongest": 25, "kinetic_energy_and_motion": "O 87%; bends GaO₄ groups"}, {"frequency_cm-1": 390, "symmetry": "A1", "area_percent_of_strongest": 3, "kinetic_energy_and_motion": "O 94%; stretches Nd–O"}, {"frequency_cm-1": 402, "symmetry": "B1", "area_percent_of_strongest": 77, "kinetic_energy_and_motion": "O 98%; stretches Nd–O"}, {"frequency_cm-1": 405, "symmetry": "B2", "area_percent_of_strongest": 24, "kinetic_energy_and_motion": "O 89%; stretches Nd–O"}, {"frequency_cm-1": 407, "symmetry": "A2", "area_percent_of_strongest": "<1", "kinetic_energy_and_motion": "O 97%; stretches Nd–O"}, {"frequency_cm-1": 428, "symmetry": "B2", "area_percent_of_strongest": 83, "kinetic_energy_and_motion": "O 94%; stretches Nd–O"}, {"frequency_cm-1": 473, "symmetry": "B1", "area_percent_of_strongest": 2, "kinetic_energy_and_motion": "O 90%; stretches Nd–O"}, {"frequency_cm-1": 501, "symmetry": "B2", "area_percent_of_strongest": "<1", "kinetic_energy_and_motion": "O 96%; stretches Nd–O"}, {"frequency_cm-1": 532, "symmetry": "A1", "area_percent_of_strongest": 14, "kinetic_energy_and_motion": "O 95%; stretches Nd–O"}, {"frequency_cm-1": 533, "symmetry": "A2", "area_percent_of_strongest": 100, "kinetic_energy_and_motion": "O 95%; stretches Nd–O"}, {"frequency_cm-1": 545, "symmetry": "B2", "area_percent_of_strongest": 3, "kinetic_energy_and_motion": "O 89%; stretches Ga–O antisymmetrically"}, {"frequency_cm-1": 553, "symmetry": "B2", "area_percent_of_strongest": 3, "kinetic_energy_and_motion": "O 92%; stretches Nd–O"}, {"frequency_cm-1": 553, "symmetry": "A1", "area_percent_of_strongest": 1, "kinetic_energy_and_motion": "O 87%; stretches Ga–O antisymmetrically"}, {"frequency_cm-1": 568, "symmetry": "B1", "area_percent_of_strongest": 2, "kinetic_energy_and_motion": "O 94%; stretches Ga–O antisymmetrically"}, {"frequency_cm-1": 587, "symmetry": "A2", "area_percent_of_strongest": "<1", "kinetic_energy_and_motion": "O 90%; stretches Ga–O antisymmetrically"}, {"frequency_cm-1": 595, "symmetry": "A1", "area_percent_of_strongest": 8, "kinetic_energy_and_motion": "O 86%; stretches Ga–O antisymmetrically"}, {"frequency_cm-1": 617, "symmetry": "B2", "area_percent_of_strongest": 1, "kinetic_energy_and_motion": "O 95%; stretches Ga–O"}, {"frequency_cm-1": 631, "symmetry": "A1", "area_percent_of_strongest": 81, "kinetic_energy_and_motion": "O 99%; stretches Ga–O symmetrically"}, {"frequency_cm-1": 652, "symmetry": "B2", "area_percent_of_strongest": 4, "kinetic_energy_and_motion": "O 96%; stretches Ga–O"}], "optical_modes_by_where_symmetry_allows_them": {"Raman": "13A2", "Raman and infrared": "16A1 + 12B1 + 16B2"}, "mean_electronic_permittivity": 4.0}, "ground_state": {"method": "r²SCAN", "program": "our DFT code", "energy_above_hull_meV_per_atom": 0, "magnetic_order_without_4f_moments": "none"}, "notes_on_the_results": {"notes": ["The line at 428 cm⁻¹ is 83% as strong as the strongest, so a small error could make them change places.", "In the vibration at 533 cm⁻¹, with the largest move of an atom taken as 0.1 Å, the first-order changes of length include −0.08 to +0.08 Å for Ga–O (1.84 to 1.88 Å long, and changing most at 1.87) and −0.08 to +0.08 Å for Nd–O (2.30 to 2.69 Å long, and changing most at 2.30).", "For the three strongest lines, the sites with at least 15% of the kinetic energy are: O4 (63%) and O3 (31%) in the A2 line at 533 cm⁻¹; O4 (75%) in the B2 line at 428 cm⁻¹; O3 (64%) and O2 (21%) in the A1 line at 631 cm⁻¹. An element's sites are numbered in the structure's order.", "Polar modes are given at their transverse frequencies, with only the Raman area that is scattered within about 15 cm⁻¹ of those. Their longitudinal and oblique waves scatter at other frequencies, up to 658 cm⁻¹, and are left out of the lines, the total and the shares.", "A separate calculation of its harmonic spectrum, by frozen waves, found no imaginary mode at its own wavevectors."]}, "run_times": {"this_property": ["Our DFT code, r²SCAN DFPT Γ-point phonons, permittivity and Born charges with their ground state (20 atoms, 36 k-points, 96-point k-mesh for the field's response in a reduced basis): 8.2 min on 16 vCPUs (AMD EPYC).", "Our DFT code, r²SCAN DFPT Raman tensors and χ⁽²⁾ with their ground state (20 atoms, 3×3×3 k-mesh, 96-point k-mesh for the field's response in a reduced basis): 9.0 min on 16 vCPUs (AMD EPYC).", "Together these used 4.6 vCPU-hours."]}}